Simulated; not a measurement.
{"formula": "Mg3Bi", "space_group": "Pm-3m", "property": "optical response and colour of a metal", "method": {"name": "r²SCAN", "program": "dft", "known_error": "In our tests on 21 metals, its reflectance near 633 nm missed the measured one by 4 percentage points in the median, but by 19 to 28 in copper, TiN and AuAl₂, and in an earlier test by 38 in VN."}, "notes": ["The spectrum is that of independent particles, without local fields or spin–orbit coupling. The free electrons' damping isn't calculated, but taken as 0.1 eV. The transitions between bands are smeared by 0.1 eV, and their lifetimes, which would smooth peaks and dips, are left out.", "A reflectance is a flat surface's at normal incidence, and the colour is that of its mirror reflection in daylight. They and ε are means over polarisations. The film is free-standing and has that mean ε, and the sunlight is AM1.5G. The sphere is far smaller than the wavelength, and a value for a range is a mean over photon energy. The dip is the lowest clear local minimum from 390 to 750 nm, and its place is only rough.", "The lowest plasmon is taken as the first energy at which ε₁ rises through zero with an ε₂ under 2, or under 5 if that zero is sharp. The strongest peak of energy loss can lie far higher. Over 8 eV ε₁ often grazes zero, so the plasmon can be many eV wide, and another zero could have counted. Its energy hasn't been tested against measurement."], "caution": "The crystal's structure or ground state is in some doubt; see the notes after the results.", "structure": {"cell": {"a": 4.578}, "sites": [["Mg", "3c", 0, 0.5, 0.5], ["Bi", "1a", 0, 0, 0]], "relaxed_in": "r²SCAN", "starting_structure": "a calculated one from the Materials Project"}, "values": {"unscreened_plasma_energy_of_free_electrons_eV": 7.05, "lowest_plasmon_eV": 12.11, "interband_onset_eV": null, "reflectance_percent": {"450 nm": 66, "550 nm": 66, "633 nm": 64, "650 nm": 63}, "permittivity_at_633_nm": {"ε1": -8.9, "ε2": 22}, "dip_in_reflectance": {"wavelength_nm": 500, "reflectance_percent": 57}, "interband_ε2": {"0.5 eV": 42, "0.75 eV": 65, "1 eV": 27, "1.25 eV": 23, "1.5 eV": 22, "2 eV": 21, "3 eV": 14, "5 eV": 2.7}, "plasmonic_quality_−ε1/ε2_at_633_nm": 0.41, "colour_CIELAB": {"L*": 84, "a*": 2, "b*": 0, "C*": 2}, "sunlight_absorbed_by_an_opaque_piece_percent": 28, "daylight_through_a_10_nm_film_percent": 22, "absorption_of_a_small_sphere_in_water_um2_per_um3": {"400 to 700 nm": 13, "700 to 1350 nm": 4.0}, "mean_interband_ε2_from_800_to_2500_nm": 38}, "ground_state": {"method": "r²SCAN", "program": "dft", "energy_above_hull_meV_per_atom": 94, "magnetic_order": "none"}, "notes_on_the_results": {"notes": ["With the transitions between bands, the lowest plasmon lies at 12.11 eV, where the mean ε₁ rises through zero and ε₂, with the free electrons' part, is 0.22.", "Up to 8 eV, the mean ε₂ of the transitions between bands has local peaks of 75 at 0.7 eV and 22 at 2.7 eV. It is already over 1 at 0.3 eV, the lowest energy that is looked at, so no onset is given. A clear window, in which it stays under 1 just above the plasmon, is looked for only where the plasmon lies under 5 eV.", "Between 0.5 and 5 eV, a small sphere of it in water absorbs with its most prominent peak at 2.44 eV, where its cross-section for each volume is 17 μm² per μm³ and ε is −5.6 + 15i. By 5 eV that cross-section has risen further, to 98. The sphere's plasmon needs ε₁ near −3.5 and a small ε₂.", "The remaining notes are on the crystal's structure and ground state.", "Learned potentials relaxed some other structures of this formula and put them higher, and DFT didn't calculate them, so one may still be lower."]}, "run_times": {"this_property": ["r²SCAN single point with independent-particle optics (4 atoms, 686 k-points, 53 bands, k·p interpolation between the k-points): 22 s on 4 vCPUs (AMD EPYC)."]}}